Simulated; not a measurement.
{"formula": "Cs2LiBiBr6", "space_group": "Fm-3m", "property": "effective masses", "method": {"name": "r²SCAN+rVV10 without spin–orbit coupling or phonons, as the bare bands' conductivity masses, averaged over each edge's carriers at 300 K", "program": "The DFT code and BoltzTraP2 26.3.1", "known_error": "Without spin–orbit coupling, masses in compounds of Tl, Pb, Bi, Po or At can be far off, and in our tests on two lead chalcogenides were about four times the measured ones or more."}, "notes": ["The distance to the next band is the least at one k-point, among the states within 0.1 eV of the edge.", "Spin–orbit coupling on its heavy atoms can change the masses markedly.", "The remaining notes are on the crystal's structure and ground state.", "Without spin–orbit coupling, the gap in r²SCAN+rVV10 of a compound of Pb, Bi or Po can be far wider than the real one, as it is in PbTe and Bi₂Te₃.", "With spin–orbit coupling a gap in r²SCAN+rVV10 is usually too narrow, so it needn't be nearer the real one than the gap without."], "caution": "Some of these results are doubtful; see the notes after them.", "structure": {"cell": {"a": 11.069}, "sites": [["Cs", "8c", 0.25, 0.25, 0.25], ["Li", "4a", 0, 0, 0], ["Bi", "4b", 0.5, 0.5, 0.5], ["Br", "24e", 0.2437, 0, 0]], "relaxed_in": "r²SCAN+rVV10", "starting_structure": "a calculated one from the Materials Project"}, "values": {"electron_mass_mₑ": 0.53, "electron_density_of_states_mass_mₑ": 1.5, "effective_density_of_conduction_states_at_300_K_per_cm3": 4.8e+19, "conduction_bottom_at": "L", "distance_to_the_next_conduction_band_eV": 0.78, "hole_mass_mₑ": 1.5, "hole_density_of_states_mass_mₑ": 5.9, "effective_density_of_valence_states_at_300_K_per_cm3": 3.6e+20, "valence_top_at": "X", "distance_to_the_next_valence_band_eV": 0.16}, "ground_state": {"method": "r²SCAN+rVV10", "program": "dft", "energy_above_hull_meV_per_atom": 1, "magnetic_order": "none"}, "notes_on_the_results": {"notes": ["With spin–orbit coupling the conduction bottom is at Γ, so the electrons' masses may differ from these."]}, "run_times": {"this_property": ["r²SCAN+rVV10 single point with band energies (10 atoms, 3×3×3 k-mesh, bands at 16 k-points): 9 s on 4 vCPUs (AMD EPYC).", "r²SCAN+rVV10 single point with band energies, 4 runs (10 atoms, 3×3×3 k-mesh): from 8 s (bands at 96 k-points) to 17 s (bands at 320 k-points) on 16 vCPUs (AMD EPYC), summing to 49 s.", "BoltzTraP2, band interpolation and Boltzmann transport (10 atoms, 7 bands, 309 irreducible k-points): 5 s on 4 vCPUs (Intel Xeon).", "Together these used 14 vCPU-minutes."]}}